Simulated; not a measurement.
{"formula": "SrMg3SnN4", "space_group": "Cm", "property": "relaxed structure and formation energy", "method": {"name": "r²SCAN", "program": "dft", "known_error": "On compounds other than oxides and halides in our tests, it missed measured formation enthalpies by 0.06 eV per atom and volumes by 1.6% on average. Its competing phases and elements may have used any of our builds. Put on one zero, their energies agreed within 0.13 meV per atom in nine of ten, but about one magnetic run in fifty ended in another state."}, "notes": ["A learned potential took the relaxation's first steps, and DFT finished it. No distortion of lower symmetry was looked for, except any that an order of spins or orbitals brings, so the crystal may be unstable against one.", "The values with spin–orbit coupling rest on a further run, with no atom moved. All the others leave it out.", "The hull is built from a list of measured and predicted phases of these elements, in the same method. Most of those were relaxed by a learned potential and then loosely by DFT, which in a few left the potential's cell as it was.", "A label such as Mg1 counts that element's sites, in the structure's order.", "The gap in r²SCAN is typically 20 to 30% too narrow, by our tests."], "structure": {"cell": {"a": 12.083, "b": 3.453, "c": 8.53, "beta": 134.4}, "sites": [["Sr", "2a", 0, 0, 0], ["Mg", "2a", 0.176, 0, 0.8396], ["Mg", "2a", 0.3687, 0, 0.5541], ["Mg", "2a", 0.8035, 0, 0.1846], ["Sn", "2a", 0.6291, 0, 0.458], ["N", "2a", 0.2334, 0, 0.6591], ["N", "2a", 0.3999, 0, 0.1829], ["N", "2a", 0.5886, 0, 0.8559], ["N", "2a", 0.7475, 0, 0.3628]], "relaxed_in": "r²SCAN", "before_relaxation": {"source": "a calculated one, made by putting other elements into a structure from the Materials Project or the Crystallography Open Database and relaxing it with the learned potential PET-OMat", "space_group": "Cm", "cell": {"a": 12.227, "b": 3.481, "c": 8.638, "beta": 134.56}, "sites": [["Sr", "2a", 0, 0, 0], ["Mg", "2a", 0.1743, 0, 0.8387], ["Mg", "2a", 0.3683, 0, 0.5537], ["Mg", "2a", 0.8029, 0, 0.1853], ["Sn", "2a", 0.6281, 0, 0.457], ["N", "2a", 0.2329, 0, 0.6604], ["N", "2a", 0.3985, 0, 0.1838], ["N", "2a", 0.5874, 0, 0.8564], ["N", "2a", 0.7461, 0, 0.362]]}}, "values": {"formation_energy_eV_per_atom": -0.743, "energy_above_hull_meV_per_atom": 34, "cohesive_energy_eV_per_atom": 4.0, "band_gap_eV": 1.4, "gap_is_direct": false, "least_direct_gap_eV": 1.42, "density_g_per_cm3": 4.38, "volume_Å3_per_atom": 14.12, "magnetic_order": "none", "formation_energy_with_spin_orbit_eV_per_atom": -0.742, "band_gap_with_spin_orbit_eV": 1.4, "least_direct_gap_with_spin_orbit_eV": 1.42, "dimensions_of_bonding": 3, "is_polar": true, "nearest_neighbours_Å": {"Sn–N": 2.02, "Mg–N": 2.03, "Sr–N": 2.73}, "neighbours": {"Sr": "8 N at 2.73 to 3.09 Å [SrN₈ cube]", "Mg1": "4 N (3 at 2.08 and 1 at 2.19 Å) [MgN₄, with angles of 97, 104, 112 and 120°]", "Mg2": "4 N (1 at 2.03, 2 at 2.11 and 1 at 2.35 Å) [MgN₄, with angles of 90, 99, 110 and 124°]", "Mg3": "4 N (1 at 2.05, 2 at 2.09 and 1 at 2.10 Å) [MgN₄, with angles of 100, 104, 112 and 119°]", "Sn": "4 N (1 at 2.02, 1 at 2.08 and 2 at 2.12 Å) [SnN₄, with angles of 98, 108, 109 and 120°]", "N1": "2 Mg at 2.08 and 2.35 Å, 2 Sn at 2.12 Å and 2 Sr at 2.95 Å", "N2": "1 Sn at 2.02 Å, 3 Mg (2 at 2.09 and 1 at 2.19 Å) and 2 Sr at 3.09 Å", "N3": "4 Mg (1 at 2.03, 2 at 2.08 and 1 at 2.10 Å) and 2 Sr at 2.73 Å", "N4": "3 Mg (1 at 2.05 and 2 at 2.11 Å), 1 Sn at 2.08 Å and 2 Sr at 2.92 Å"}, "shortest_distances_of_other_pairs_Å": {"Mg–Mg": 2.77, "Mg–Sn": 2.95, "Sr–Mg": 3.24, "Sr–Sr": 3.45, "Sn–Sn": 3.45, "Sr–Sn": 3.49}, "lowest_mixture_of_other_formulas": [{"formula": "Mg3N2", "space_group": "Ia-3", "share_of_atoms": 0.476, "formation_energy_eV_per_atom": -0.922, "structure_is_from": "the Materials Project"}, {"formula": "SrN2", "space_group": "I4/mmm", "share_of_atoms": 0.238, "formation_energy_eV_per_atom": -0.654, "structure_is_from": "the Materials Project"}, {"formula": "MgSnN2", "space_group": "Pna2_1", "share_of_atoms": 0.191, "formation_energy_eV_per_atom": -0.501, "structure_is_from": "the Materials Project"}, {"formula": "SrSn2", "space_group": "P6_3mc", "share_of_atoms": 0.095, "formation_energy_eV_per_atom": -0.604, "structure_is_by_analogy": true}], "energy_above_that_mixture_meV_per_atom": 4}, "notes_on_the_results": {"notes": ["Through its 8 N, Sr shares faces with 2 Sr, edges with 9 Mg and 3 Sn, and corners with 6 Mg and 2 Sn. Through their 4 N, Mg1 and Mg3 each share edges with 3 Sr and 2 Mg, and corners with 2 Sr, 5 Mg (Mg–N–Mg 99 to 173°) and 3 Sn. Through its 4 N, Mg2 shares edges with 3 Sr and 2 Sn, and corners with 2 Sr and 8 Mg (Mg–N–Mg 99 to 173°). Through its 4 N, Sn shares edges with 3 Sr and 2 Mg, and corners with 2 Sr, 6 Mg and 2 Sn (Sn–N–Sn 109°).", "The formation energy is relative to fcc Sr (ferromagnetic in r²SCAN, unlike the real metal; the moments lower that metal by about 8 meV per Sr atom), hcp Mg, grey Sn and N₂ molecules.", "The crystal lies 34 meV per atom above another structure of this formula, one built by analogy with a form of SrMg₃SiN₄, in space group I4_1/a. That structure has a formation energy of −0.777 eV per atom and 14.1 Å³ per atom, and is listed with 72 atoms in its primitive cell. On its own mesh of k-points, that structure's gap is 2.0 eV in r²SCAN.", "No moments survive from a start with parallel spins.", "The band gap is indirect, from the zone-boundary point k = (0, 0, 0.5) to Γ. The least direct gap lies at Γ. Here k is in the reciprocal axes of the conventional cell."]}, "run_times": {"relaxation_and_ground_state": ["The learned potential PET-MAD, first guess at the structure, which DFT may not use (9 atoms): 18 s on 4 vCPUs (Intel Xeon).", "r²SCAN single point, 2 runs (9 atoms): 11 s (81 k-points, spin-polarised) and 17 s (324 k-points) on 4 vCPUs (Intel Xeon 6975P-C).", "r²SCAN relaxation (9 atoms, 81 k-points, 6 steps): 16 s on 4 vCPUs (Intel Xeon Platinum 8488C).", "r²SCAN single point with band energies, 2 runs (9 atoms, 81 k-points): 11 s (bands at 20 k-points) and 25 s (bands at 148 k-points) on 4 vCPUs (AMD EPYC).", "r²SCAN single point (9 atoms, 48 k-points): 8 s on 4 vCPUs (AMD EPYC).", "r²SCAN+SOC single point with band energies (9 atoms, 48 k-points, bands at 11 k-points): 16 s on 4 vCPUs (AMD EPYC).", "Together these used 8.1 vCPU-minutes."]}}